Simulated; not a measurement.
{"formula": "La2Au3Sn", "space_group": "Pmm2", "property": "Mössbauer parameters", "of": {"nucleus": "119Sn"}, "method": {"name": "r²SCAN", "program": "dft", "known_error": "In our tests its isomer shifts missed 27 measured ones by 0.12 mm/s on average, and its splittings were typically a quarter off, and too large for tin(II)."}, "notes": ["The parameters are for atoms at rest. Velocities are for the γ ray of 23.87 keV. The splitting has the sign of eQVzz, for the excited level's tabulated quadrupole moment Q of −132 mb (Stone, IAEA, INDC(NDS)-0833, 2021).", "The isomer shift is against CaSnO₃ or SnO₂, from the density at the nucleus by a straight line that is fitted to the measured shifts of 27 sites. How well it ranks similar crystals hasn't been tested.", "Spin–orbit coupling is left out, which can move the gradients at and beside Au and Sn. In our tests it moved some heavy elements' by next to nothing, and Bi's in Bi₂Se₃ by over half."], "structure": {"cell": {"a": 3.78, "b": 4.712, "c": 8.481}, "sites": [["La", "1a", 0, 0, 0], ["La", "1b", 0, 0.5, 0.4644], ["Au", "1c", 0.5, 0, 0.3172], ["Au", "1c", 0.5, 0, 0.6444], ["Au", "1d", 0.5, 0.5, 0.1412], ["Sn", "1d", 0.5, 0.5, 0.8087]], "relaxed_in": "r²SCAN", "starting_structure": "a calculated one from the Alexandria database"}, "values": {"sites": {"Sn": {"isomer_shift_mm_per_s": 1.88, "quadrupole_splitting_mm_per_s": -1.08, "Vzz_1e21_V_per_m2": 12.7, "asymmetry": 0.34, "Vzz_axis": "along a"}}}, "ground_state": {"method": "r²SCAN", "program": "dft", "energy_above_hull_meV_per_atom": 17, "magnetic_order": "none"}, "notes_on_the_results": {"notes": ["By Löwdin's projections, Sn's valence shell holds 1.46 s and 3.11 p electrons, of which the p orbital along the axis of Vzz holds 0.93 electrons, and the two across it 1.09 each on average. These counts move charge from anions to cations, so they compare only between sites with like neighbours, and to about 0.03 electron. In our tests an imbalance of under 0.2 electron followed the gradient poorly. In a few test crystals an s electron was worth about +3.6 mm/s of shift, and a p electron −0.4."]}, "run_times": {"this_property": ["r²SCAN single point with electric field gradients (6 atoms, 2,520 k-points): 39 s on 16 vCPUs (AMD EPYC).", "r²SCAN single point with electric field gradients (6 atoms, 1,200 k-points): 60 s on 4 vCPUs (AMD EPYC).", "r²SCAN single point (6 atoms, 576 k-points): 44 s on 4 vCPUs (AMD EPYC).", "Together these used 17 vCPU-minutes."]}}